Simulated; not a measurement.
{"formula": "Mg2ZnSeS2", "space_group": "Cmc2_1", "property": "point defect", "of": {"defect": "Li on Zn's site"}, "method": {"name": "r²SCAN supercell at one k-point, searched from several starting structures in PBEsol, corrected for its size, and set against HSE06's band edges", "program": "VASP 6.6.1, with our DFT code for the band edges and the permittivity, and pydefect 0.10.1 for the correction", "known_error": "Twenty-four acceptors' levels were 0.26 eV from measured ones on average, and mostly too deep, and localised holes were up to 0.8 eV too deep; formation energies were 0.5 eV off for Schottky and Frenkel pairs, nearly all in halides, and a like calculation of neutral oxygen vacancies was 0.8 eV off."}, "notes": ["Charges from +3 to −1 were calculated, in a supercell of 48 atoms whose images lie 9.6 Å apart. There, at one mean-value k-point, away from Γ, VASP relaxed 18 defect structures with PBEsol, and then, with r²SCAN, the best at each charge that the defect held. A relaxation stops, often at its first step in the second functional, once it is predicted to gain under 4 meV more in the first or 8 meV in the second, and that gain is counted. One that runs out of steps may have up to 50 meV left. The size correction (after Kumagai and Oba) uses a static permittivity of 7.0 to 7.6 by axis.", "The remaining notes are on the crystal's structure and ground state.", "The gap in r²SCAN is typically 20 to 30% too narrow, by our tests."], "caution": "Some of these results are doubtful; see the notes after them.", "structure": {"cell": {"a": 11.991, "b": 6.971, "c": 6.532}, "sites": [["Mg", "8b", 0.1706, 0.1625, 0], ["Zn", "4a", 0, 0.3251, 0.4845], ["Se", "4a", 0, 0.3421, 0.8607], ["S", "8b", 0.163, 0.1692, 0.3759]], "relaxed_in": "r²SCAN", "starting_structure": "a calculated one from the Alexandria database"}, "values": {"host_band_gap_eV": 3.81, "stable_charges": [0, -1], "further_charges_may_be_stable": true, "transition_levels": [{"charges": "0/-1", "above_valence_band_eV": 1.13, "below_conduction_band_eV": 2.68, "kind": "hole localised at the defect"}], "formation_energy_with_fermi_level_at_valence_band_top_eV": {"+1": 1.75, "0": 0.9, "-1": 2.03}, "formation_energy_with_fermi_level_in_mid_gap_eV": 0.13, "growth_for_these_energies": {"favours_the_defect": "most", "chemical_potentials_from_elements_at_0_K_eV": {"Li": -2.14, "Zn": -1.7}, "in_equilibrium_with": ["the phases into which the crystal would decompose, in its place", "elemental Se", "solid ZnSe from the Materials Project", "solid Li₂Se from the Materials Project"]}, "unpaired_electrons": {"0": 1, "-1": 0}, "capture_of_a_carrier": {"charge_before": 0, "captures": "electron", "zero_phonon_line_eV": 2.68, "relaxation_energy_eV": 0.73, "mean_phonon_energy_meV": 29, "huang_rhys_factor": 24.9, "classical_barrier_to_nonradiative_capture_eV": 1.31, "emission_peak_if_radiative_eV": 1.95, "emission_width_at_300_K_eV": 0.48}}, "ground_state": {"method": "r²SCAN", "program": "our DFT code", "energy_above_hull_meV_per_atom": 36, "magnetic_order": "none"}, "notes_on_the_results": {"notes": ["Aligned by the mean electrostatic potential, HSE06's valence-band top lies 0.40 eV below r²SCAN's, and its conduction-band bottom 0.04 eV above r²SCAN's, whose gap is 3.37 eV with the supercell's settings. Unless it is said below, a deep level stays put while those edges move, so its depth changes by that edge's shift.", "At the level (0/−1) the hole is localised on a single Se (one with 1 Li, 2 Mg and 1 Zn neighbours). Its energy is taken from the orbital that it empties, in the distorted cell with that orbital filled, since r²SCAN would spread it out, and moves with the valence-band top from r²SCAN to HSE06. It isn't known whether the defect can turn positive, since no starting structure put a second hole into the first one's distortion.", "At a charge of −1, it has 2 S at 2.40 Å and 2 Se at 2.52 Å, where Zn had 2 S at 2.35 Å and 2 Se at 2.46 Å. At a charge of 0 the defect has the localised hole. 70% of its orbital is on one Se, with 12% on another Se nearby. The first Se's bond to Zn, of 2.42 Å, lengthens by 0.07 Å, its 2 bonds to Mg, of 2.52 Å, lengthen by 0.10 Å, and its bond to Li, of 2.52 Å, lengthens by 0.56 Å. The Se moves 0.35 Å relative to those neighbours.", "These energies put the crystal 36 meV per atom above its competing phases of other formulas, so it is taken as level with them, which narrows the chemical potentials' range or fixes them.", "At a charge of 0 the defect can capture an electron from the conduction-band bottom, which frees 2.68 eV. The atoms then move, by 3.7 amu^½ Å in mass-weighted distance, and give 0.73 eV to phonons, so the emission peaks at 1.95 eV. Of that relaxation, 0.17 eV is the correction for the cell's size, mostly for the ions' polarisation beyond it. The motion and its forces are only those within the cell. By the forces that set off that motion, the phonons' mean energy is 29 meV, and so the Huang–Rhys factor is 25. That makes the band 0.34 eV wide at half its height in the cold, and 0.48 eV at 300 K. The two states' parabolas cross 1.3 eV up, which is the classical barrier to capture without light. Any error in HSE06's gap passes into these energies. Stiff modes rule the phonons' mean energy, so the Huang–Rhys factor is a lower bound. In our tests in GaN, this method's emission peaks were 0.15 to 0.9 eV too low.", "By this method a hole also traps itself in the perfect crystal, by 0.20 eV, so no more than the rest of its depth binds it to the defect.", "With the Fermi level less than 1.78 eV below the conduction-band bottom its energy is below zero, so it would form until it had pushed the Fermi level back.", "Only the nearest neighbours are listed, so longer bonds may be left out. HSE06 often makes so wide a gap too narrow, by a few tenths of an eV or, in the widest, by over 2 eV, so levels may lie further from one edge or both than is given, and one just inside the true gap may be missed. The edges' error also passes into the formation energies of charged states, and of those with a shallow or localised carrier."]}, "run_times": {"this_property": ["Our DFT code, r²SCAN single point (12 atoms, 36 k-points): 14 s on 4 vCPUs (Intel Xeon Platinum 8259CL).", "Our DFT code, HSE06 single point (12 atoms, 3×3×3 k-mesh): 29 s on 16 vCPUs (AMD EPYC).", "Our DFT code, r²SCAN single point with band energies (12 atoms, 105 k-points, bands at 4 k-points): 11 s on 4 vCPUs (Intel Xeon 6975P-C).", "Our DFT code, r²SCAN DFPT Γ-point phonons, permittivity and Born charges with their ground state (12 atoms, 36 k-points, further k-points of its own for the field's response): 39 s on 16 vCPUs (AMD EPYC).", "pydefect, finite-size charge corrections, 27 runs: 1 to 4 s each on 4 vCPUs (AMD EPYC), summing to 64 s.", "Its runs, timed or not, include those on the perfect crystal, and any on an element, but not those behind its hull of competing phases."]}}